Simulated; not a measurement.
{"formula": "Zr5AlPb3", "space_group": "P6_3/mcm", "property": "surface energy and work function", "of": {"face": "(1 0 -1 1)", "terminations": ["Zr2Al, with Pb at 0.64 Å beneath it as cut", "Pb, with Zr at 0.14 Å beneath it as cut"]}, "method": {"name": "r²SCAN on a slab", "program": "dft", "known_error": "In our r²SCAN tests, work functions were 0.2 eV too low on average and up to 0.7 (37 faces of 16 crystals), and five elements' mean surface energies within 21% of measurement; compounds' are untested."}, "notes": ["The surface stress is rough: in our test on one face of a metal, it went from 0.8 to 1.9 N/m with the mesh and the thickness.", "The cut breaks 19.9 Zr–Pb (3.02 to 3.16 Å), 18.7 Zr–Zr (2.97 to 3.79 Å), 3.5 Pb–Pb (3.59 Å), 3.5 Zr–Al (2.78 Å) and 1.2 Al–Al (2.97 Å) bonds per nm², for the two new faces together.", "The slab's two sides differ, so its energy and stress are their means, and any pair of numbers is in the order of the terminations.", "The slab is bare and stoichiometric. A learned potential (PET-OMat) chose its cut and starting positions, from which r²SCAN relaxed it, with its middle held. A reconstruction may have been missed, and no other thickness was tried.", "The values leave out spin–orbit coupling."], "structure": {"cell": {"a": 8.824, "c": 5.945}, "sites": [["Zr", "4d", "1/3", "2/3", 0], ["Zr", "6g", 0.2664, 0, 0.25], ["Al", "2b", 0, 0, 0], ["Pb", "6g", 0.6137, 0, 0.25]], "relaxed_in": "r²SCAN", "starting_structure": "a calculated one from the Materials Project", "slab": {"atoms": 54, "thickness_A": 14.1, "surface_cell": {"a": 8.82, "b": 10.64, "gamma": 65.5}}}, "values": {"mean_surface_energy_J_per_m2": 1.6, "work_function_eV": [3.74, 3.86], "mean_tensile_surface_stress_averaged_over_directions_N_per_m": 1.3, "outer_atoms_move_out_from_slab_middle_A": [{"Zr": -0.33, "Al": 0.17}, {"Pb": -0.12}]}, "ground_state": {"method": "r²SCAN", "program": "dft", "energy_above_hull_meV_per_atom": 0, "magnetic_order": "none"}, "notes_on_the_results": {"notes": ["Another cut of this face gives 1.61 J/m², as the mean of its two sides.", "Another cut of this face gives 1.6 J/m²."]}, "run_times": {"this_property": ["The learned potential PET-OMat, first guess at the structure, which DFT may not use (18 atoms): 10 s on 4 vCPUs (Intel Xeon).", "The learned potential PET-OMat, screening and relaxations of candidate slabs, 4 runs: from 54 s (at most 112 atoms, 1 face) to 2.3 min (at most 112 atoms, 11 faces) on 16 vCPUs (Intel Xeon), summing to 5.5 min.", "r²SCAN relaxation in a fixed cell (36 atoms, 35 k-points, cell with vacuum, 5 steps): 1.8 min on 4 vCPUs (AMD EPYC 9R45).", "r²SCAN relaxation in a fixed cell, 6 runs (cell with vacuum): from 33 s (36 atoms, 25 k-points, 6 steps) to 14 min (108 atoms, 12 k-points, 8 steps) on 16 vCPUs, summing to 34 min.", "r²SCAN single point, 2 runs: 3.4 min (18 atoms, 630 k-points) and 3.6 min (36 atoms, 70 k-points, cell with vacuum) on 4 vCPUs (Intel Xeon 6975P-C).", "r²SCAN single point, 10 runs: from 12 s (18 atoms, 539 k-points) to 5.3 min (108 atoms, 24 k-points, cell with vacuum) on 16 vCPUs (AMD EPYC), summing to 19 min.", "Together these used 16 vCPU-hours.", "These runs were for 7 cuts of its faces together."]}}